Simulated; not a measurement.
{"material": "amorphous Ta₈₂Si₁₈ oxide", "nominal_atomic_percent": {"O": 70.67, "Si": 5.28, "Ta": 24.05}, "how_its_cells_were_made": "The learned potential PET-MAD-S 1.6 cooled 6 melts of about 100 atoms (starting temperature 4100 to 4500 K) at 90 to 98 K/ps, with its pressure corrected to DFT's, to 45% of their starting temperature, and then to 300 K in a few ps. VASP, in r²SCAN+rVV10 without spin, then relaxed each glass's atoms and volume at 0 K. Springs kept the hot anions from pairing. So fast a quench leaves more disorder than a real glass has, and the composition may really crystallise or unmix.", "cells": 6, "density": {"method": "The volume that VASP's r²SCAN+rVV10 gave after the learned potential's quench.", "known_error": "It was 4% from the measured density (root mean square) in 45 oxide glasses and dense films.", "g_per_cm3": 6.48}, "thermal_conductivity": {"method": "Calculated by the harmonic theory of Allen and Feldman, in r²SCAN+rVV10 without spin, by our plane-wave PAW DFT code. That relaxed each cell's atoms again at its volume, to 0.003 eV/Å, and found its force constants by perturbation theory, at 500 eV and Γ. They were interpolated to 4×4×4 wavevectors, with the long-ranged forces of the Born charges. A mode's diffusivity sums its couplings to the others by the heat flux, and we gave that sum's delta function a Gaussian's standard deviation of 1.1 to 1.2 meV, which is four spacings of the lower half of the modes. The modes have Bose–Einstein statistics, and the structure is frozen at every temperature. Anharmonicity, the long free paths of sound waves, any electrons' heat and a film's interfaces are left out.", "known_error": "It usually reads low, and it failed its check on films. For about 55 bulk oxide glasses at room temperature, it gave a median 0.8 of the measured value, and 0.65 to 1.1 for eight in ten. About a quarter of those were measured as diffusivities, which we multiplied by our own heat capacities. For 19 oxide and nitride films the median was 0.8 too, but that range was 0.5 to 1.6, and it predicted the changes between one laboratory's films no better than assuming none. In–Zn and In–Ga–Zn oxides read 0.45 to 0.75, and no oxide of Hf or Zr could be checked. Other temperatures are nearly unchecked, and the cold values can be much lower still, as Si₃N₄'s was at 100 K.", "numerical_tests": "In tests on three to fourteen oxide cells each, other k-points, a higher cutoff or HSE06 moved the value at 300 K by under 2%. Twice the atoms moved Al₂O₃'s by 2%, and SiO₂'s by −1 ± 8%. VASP's force constants, with our own sum, agreed within 3% in two cells.", "cautions": ["Some of these results are doubtful; see the notes after them."], "at_300_k_w_per_m_k": 0.629, "its_standard_error_over_the_cells": 0.02, "by_cell_at_300_k_w_per_m_k": {"1": 0.558, "2": 0.602, "3": 0.666, "4": 0.638, "5": 0.673, "6": 0.638}, "thermal_diffusivity_at_300_k_mm2_per_s": 0.308, "by_temperature_w_per_m_k": {"100 K": 0.342, "150 K": 0.452, "200 K": 0.528, "250 K": 0.586, "300 K": 0.629, "400 K": 0.689, "500 K": 0.725, "600 K": 0.748}, "notes_on_the_results": {"cautions": ["In cells 1, 5 and 6, some interpolated modes away from Γ are imaginary, and are left out.", "In cell 6, halving or doubling the Gaussian changes the value at 100 K by 11%."]}}, "minimum_thermal_conductivity": {"method": "Cahill and Pohl's formula, for comparison, with the speeds of sound from Voigt's averages of VASP's r²SCAN+rVV10 elastic constants. For those a learned potential proposed how the ions follow a strain.", "known_error": "For about 75 oxides and nitrides, the value at 300 K was a median 1.0 times the measured one, and 0.7 to 1.6 for eight in ten. Such cells' Young's moduli average about a fifth under the measured ones, so the speeds are probably a tenth low.", "longitudinal_and_transverse_speeds_km_per_s": [3.88, 2.18], "at_300_k_w_per_m_k": 0.73, "at_high_temperature_w_per_m_k": 0.77}, "thermodynamics": {"method": "Our harmonic sums over the same r²SCAN+rVV10 modes of our DFT code, at constant volume.", "known_error": "They weren't checked against measurements. They leave out anharmonicity, expansion, the glass transition and the configurational entropy.", "heat_capacity_j_per_g_k": {"100 K": 0.136, "150 K": 0.199, "200 K": 0.248, "250 K": 0.286, "300 K": 0.315, "400 K": 0.356, "500 K": 0.381, "600 K": 0.397}, "vibrational_entropy_at_300_k_j_per_k_and_mole_of_atoms": 19.6, "zero_point_energy_mev_per_atom": 76.8}, "vibrations": {"method": "Our sums over the same harmonic r²SCAN+rVV10 modes and Allen–Feldman diffusivities of our DFT code, with the cells pooled. A participation ratio is 1 where all atoms share a mode's energy equally.", "known_error": "They weren't checked against measurements. In four cells of various glasses, VASP's wavenumbers agreed within about 5 cm⁻¹ (root mean square). So small a cell describes the lowest band poorly, and overstates a localised mode's participation ratio.", "columns": ["per cent of the modes", "their mean diffusivity in mm²/s", "per cent of the conductivity at 300 K", "their mean participation ratio at Γ", "per cent of the infrared intensity at Γ, by the Born charges of every cell"], "by_wavenumber_per_cm": {"0 to 100": [10.8, 0.531, 25.8, 0.26, 0.6], "100 to 200": [16.7, 0.348, 25.3, 0.35, 3.3], "200 to 300": [15.6, 0.3, 18.8, 0.39, 10.3], "300 to 400": [13.7, 0.264, 13.2, 0.36, 10.3], "400 to 500": [11.0, 0.154, 5.4, 0.22, 8.7], "500 to 600": [7.2, 0.134, 2.6, 0.15, 11.4], "600 to 700": [7.5, 0.198, 3.2, 0.17, 23.0], "700 to 800": [4.9, 0.282, 2.3, 0.17, 13.7], "800 to 900": [4.3, 0.322, 1.8, 0.22, 7.9], "900 to 1000": [4.0, 0.262, 1.1, 0.16, 5.2], "1000 to 1100": [3.9, 0.158, 0.5, 0.11, 4.9], "1100 to 1200": [0.5, 0.119, 0.0, 0.05, 0.8]}}, "dielectric_response": {"method": "Perturbation theory in r²SCAN+rVV10 by our DFT code, on a shifted 2×2×2 mesh, with the ions' part from the harmonic modes at Γ. One soft mode can dominate that part in a cell, so these are medians over every cell.", "known_error": "These weren't themselves checked against measurements. In 356 oxide cells both constants were a median 2% above those of a method in VASP, whose static constant erred by about 25% against measured oxides. That one was 1.6 to 1.8 times too high for five of nine films with much La or Zr, and only 0.4 to 0.6 of the four highest measured constants, those of Nb₂O₅, SrTa₂O₆, LaLuO₃ and a bismuth borate.", "electronic_dielectric_constant": 3.84, "static_dielectric_constant": 16.3, "mean_born_charges_e": {"O": -2.36, "Si": 4.12, "Ta": 6.01}}, "run_times": ["r²SCAN+rVV10 relaxation, perturbation theory with a field and Allen–Feldman sums in our DFT code, 6 runs (99 to 102 atoms): 510 to 615 s each on 16 vCPUs (AMD EPYC)."]}